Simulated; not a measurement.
{"formula": "In3Se4", "space_group": "R-3m", "property": "Bader charges", "method": {"name": "r²SCAN+rVV10, with Bader's analysis of the density", "program": "our DFT code", "known_error": "In our tests on over 100 crystals, our DFT code's and VASP's mean charges of an element differed by 0.01 e in the median, and by about 0.3 e at most, in perchlorates, where our DFT code's match a calculation with all the electrons."}, "notes": ["Sites are numbered by element in the order of the structure's list, and are given only where an element's atoms differ by 0.05 e or more.", "A Bader charge is not an oxidation state: in a salt it's usually smaller, and in an alloy it also counts how the atoms share the space.", "Our own script averages the atoms' charges, and gives any maximum of the density on a bond between two like atoms of a non-metal or metalloid to those atoms.", "Electrons between the atoms, as in an electride, count as an atom's unless the density has a maximum there."], "structure": {"cell": {"a": 3.997, "c": 38.235}, "sites": [["In", "3a", 0, 0, 0], ["In", "6c", 0, 0, 0.4264], ["Se", "6c", 0, 0, 0.1271], ["Se", "6c", 0, 0, 0.2906]], "relaxed_in": "r²SCAN+rVV10", "starting_structure": "a calculated one from the Materials Cloud three-dimensional crystals database, as copied in the data set Massive Atomic Diversity"}, "values": {"mean_charges_e": {"In": 1.09, "Se": -0.82}, "charges_of_unlike_sites_e": {"In1": 1.03, "In2": 1.12, "Se1": -0.73, "Se2": -0.91}, "mean_basin_volumes_Å3": {"In": 18.3, "Se": 30.3}}, "ground_state": {"method": "r²SCAN+rVV10", "program": "our DFT code", "energy_above_hull_meV_per_atom": 11, "magnetic_order": "none"}, "run_times": {"this_property": ["Our DFT code, r²SCAN+rVV10 single point with Bader charges (7 atoms, 675 k-points): 14 s on 4 vCPUs (AMD EPYC)."]}}